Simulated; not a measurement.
{"formula": "VPd4Pt3", "space_group": "Pmmn", "property": "relaxed structure and formation energy", "method": {"name": "r²SCAN", "program": "dft", "known_error": "On magnetic metals in our tests, it missed measured formation enthalpies by 0.08 eV per atom and volumes by 2% on average. Its competing phases and elements may have used any of our builds. Put on one zero, their energies agreed within 0.13 meV per atom in nine of ten, but about one magnetic run in fifty ended in another state."}, "notes": ["A learned potential took the relaxation's first steps, and DFT finished it. No distortion of lower symmetry was looked for, except any that an order of spins or orbitals brings, so the crystal may be unstable against one.", "The values with spin–orbit coupling rest on a further run, with no atom moved and the spins started along c. All the others leave it out.", "The hull is built from a list of measured and predicted phases of these elements, in the same method. Most of those were relaxed by a learned potential and then loosely by DFT, which in a few left the potential's cell as it was.", "In our tests the cohesive energies of 22 transition metals missed by 0.4 eV per atom on average, and a compound carries its elements' errors in proportion.", "The states at the Fermi level are averaged over about 0.1 eV.", "A label such as Pd1 counts that element's sites, in the structure's order.", "The formation energy is relative to bcc V, fcc Pd (ferromagnetic in r²SCAN, unlike the real metal; the moments lower that metal by about 10 meV per Pd atom) and fcc Pt."], "caution": "Some of these results are doubtful; see the notes after them.", "structure": {"origin_choice": 2, "cell": {"a": 3.885, "b": 7.819, "c": 7.787}, "sites": [["V", "2a", 0.25, 0.25, 0.1164], ["Pd", "2a", 0.25, 0.25, 0.6253], ["Pd", "2b", 0.25, 0.75, 0.6316], ["Pd", "4e", 0.25, 0.0013, 0.3707], ["Pt", "2b", 0.25, 0.75, 0.1181], ["Pt", "4e", 0.25, 0.5052, 0.877]], "relaxed_in": "r²SCAN", "before_relaxation": {"source": "a calculated one from the Alexandria database", "space_group": "Pmmn", "origin_choice": 2, "cell": {"a": 3.911, "b": 7.867, "c": 7.873}, "sites": [["V", "2a", 0.25, 0.25, 0.1173], ["Pd", "2a", 0.25, 0.25, 0.626], ["Pd", "2b", 0.25, 0.75, 0.6318], ["Pd", "4e", 0.25, 0.0015, 0.3701], ["Pt", "2b", 0.25, 0.75, 0.1174], ["Pt", "4e", 0.25, 0.5054, 0.8773]]}}, "values": {"formation_energy_eV_per_atom": -0.258, "energy_above_hull_meV_per_atom": 18, "cohesive_energy_eV_per_atom": 5.02, "band_gap_eV": 0.0, "states_at_fermi_level_per_eV_per_atom": 1.0, "unenhanced_sommerfeld_coefficient_mJ_per_K2_per_mol_of_atoms": 2.35, "density_g_per_cm3": 14.91, "volume_Å3_per_atom": 14.78, "magnetic_order": "antiferromagnetic", "kind_of_order_is_decided_in_this_method": true, "net_moment_μB_per_formula_unit": 0.0, "formation_energy_with_spin_orbit_eV_per_atom": -0.252, "band_gap_with_spin_orbit_eV": 0.0, "states_at_fermi_level_with_spin_orbit_per_eV_per_atom": 1.01, "dimensions_of_bonding": 3, "is_polar": false, "nearest_neighbours_Å": {"V–Pt": 2.67, "Pt–Pt": 2.68, "Pd–Pt": 2.7, "Pd–Pd": 2.75}, "neighbours": {"V": "8 Pt (2 at 2.67 and 6 at 2.73 Å) and 4 Pd (2 at 2.76 and 2 at 2.78 Å) [cuboctahedron]", "Pd1": "8 Pd (4 at 2.76, 2 at 2.78 and 2 at 2.79 Å) and 4 Pt (2 at 2.79 and 2 at 2.80 Å) [cuboctahedron]", "Pd2": "2 Pt at 2.70 Å, 8 Pd (4 at 2.75, 2 at 2.79 and 2 at 2.83 Å) and 2 V at 2.76 Å [cuboctahedron]", "Pd3": "3 Pt (2 at 2.74 and 1 at 2.78 Å), 8 Pd at 2.75 to 2.83 Å and 1 V at 2.78 Å [cuboctahedron]", "Pt1": "2 V at 2.67 Å, 6 Pt (2 at 2.68 and 4 at 2.79 Å) and 4 Pd (2 at 2.78 and 2 at 2.79 Å) [cuboctahedron]", "Pt2": "5 Pt (1 at 2.68, 2 at 2.73 and 2 at 2.79 Å), 4 Pd (1 at 2.70, 2 at 2.74 and 1 at 2.80 Å) and 3 V at 2.73 Å [cuboctahedron]"}, "shortest_distances_of_other_pairs_Å": {"V–V": 3.88}, "lowest_mixture_of_other_formulas": [{"formula": "VPd3Pt4", "space_group": "C2/m", "share_of_atoms": 0.455, "formation_energy_eV_per_atom": -0.291, "structure_is_by_analogy": true}, {"formula": "VPd6Pt2", "space_group": "Fmmm", "share_of_atoms": 0.409, "formation_energy_eV_per_atom": -0.219, "structure_is_by_analogy": true}, {"formula": "V2Pd5Pt5", "space_group": "C2/m", "share_of_atoms": 0.136, "formation_energy_eV_per_atom": -0.338, "structure_is_from": "Alexandria"}], "energy_above_that_mixture_meV_per_atom": 10}, "notes_on_the_results": {"notes": ["The crystal lies 18 meV per atom above another structure of this formula, one from Alexandria in space group Immm. That structure has a formation energy of −0.276 eV per atom and 14.8 Å³ per atom, and is listed with 8 atoms in its primitive cell. On its own mesh of k-points, that structure's gap is zero in r²SCAN.", "DFT often gives a metal weak moments that the real one lacks, so this one's may not be real."]}, "run_times": {"relaxation_and_ground_state": ["The learned potential PET-OMat, first guess at the structure, which DFT may not use (16 atoms): 9 s on 4 vCPUs (Intel Xeon).", "r²SCAN single point, 2 runs (16 atoms): 17 s (192 k-points, light settings) and 22 s (32 k-points, spin-polarised) on 4 vCPUs (Intel Xeon).", "r²SCAN single point, 12 runs (spin-polarised): from 21 s (16 atoms, 180 k-points, light settings) to 2.3 min (64 atoms, 72 k-points, light settings) on 16 vCPUs (Intel Xeon), summing to 11 min.", "r²SCAN relaxation, 3 runs (spin-polarised): from 81 s (16 atoms, 160 k-points, 5 steps) to 2.3 min (32 atoms, 200 k-points, 4 steps) on 16 vCPUs (Intel Xeon), summing to 5.2 min.", "r²SCAN single point with band energies (32 atoms, 200 k-points, bands at 134 k-points, spin-polarised): 3.9 min on 16 vCPUs (Intel Xeon).", "r²SCAN single point with density of states (32 atoms, 36 k-points, 288-point k-mesh for the density of states, spin-polarised): 54 s on 16 vCPUs (AMD EPYC).", "r²SCAN+SOC single point with density of states (32 atoms, 36 k-points, 288-point k-mesh for the density of states): 4.9 min on 16 vCPUs (Intel Xeon).", "Together these used 6.9 vCPU-hours."]}}